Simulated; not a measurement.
{"formula": "CeTh5S6", "space_group": "C2/m", "property": "relaxed structure and formation energy", "method": {"name": "r²SCAN", "program": "our DFT code", "known_error": "On compounds other than oxides and halides in our tests, it missed measured formation enthalpies by 0.06 eV per atom and volumes by 1.6% on average. Its competing phases and elements may have used any of our builds. Put on one zero, their energies agreed within 0.13 meV per atom in nine of ten, but about one magnetic run in fifty ended in another state."}, "notes": ["A learned potential took the relaxation's first steps, and DFT finished it. No distortion of lower symmetry was looked for, except any that an order of spins or orbitals brings, so the crystal may be unstable against one.", "The values with spin–orbit coupling rest on a further run, with no atom moved and the spins started along c. All the others leave it out. In our tests on ThN and ThTe, the coupling raised the formation energy by 0.01 eV per atom in our DFT code, but by 0.06 and 0.03 in VASP.", "The hull is built from a list of measured and predicted phases of these elements, in the same method. Most of those were relaxed by a learned potential and then loosely by DFT, which in a few left the potential's cell as it was.", "In our tests the cohesive energies of Th to Cm missed by up to 1 eV per atom.", "The states at the Fermi level are averaged over about 0.1 eV.", "A label such as Th1 counts that element's sites, in the structure's order.", "The formation energy is relative to fcc Ce, fcc Th and orthorhombic S₈.", "Our list of phases has no other structure of this formula, so none was compared.", "r²SCAN leaves the 4f electron of trivalent Ce at the Fermi level, which can make an insulator a metal. A partly filled 4f shell has several states in r²SCAN, and a calculation can end in one that is up to 0.1 eV per atom above the lowest.", "Thorium has no stable isotope, so this crystal is radioactive.", "r²SCAN can give a metal moments that are too large, or that the real one lacks, and can choose the wrong order.", "The moment on Ce is the spin alone, without the orbital moment, which opposes the spin and is usually larger."], "caution": "Some of these results are doubtful; see the notes after them.", "structure": {"cell": {"a": 7.002, "b": 12.169, "c": 7.028, "beta": 109.54}, "sites": [["Ce", "2a", 0, 0, 0], ["Th", "2d", 0, 0.5, 0.5], ["Th", "4g", 0, 0.3335, 0], ["Th", "4h", 0, 0.1658, 0.5], ["S", "4i", 0.2507, 0, 0.7508], ["S", "8j", 0.2506, 0.1671, 0.2503]], "relaxed_in": "r²SCAN", "before_relaxation": {"source": "a calculated one from the Alexandria database", "space_group": "C2/m", "cell": {"a": 6.996, "b": 12.112, "c": 6.995, "beta": 109.46}, "sites": [["Ce", "2a", 0, 0, 0], ["Th", "2d", 0, 0.5, 0.5], ["Th", "4g", 0, 0.3333, 0], ["Th", "4h", 0, 0.1671, 0.5], ["S", "4i", 0.2488, 0, 0.7509], ["S", "8j", 0.2488, 0.1659, 0.2487]]}}, "values": {"formation_energy_eV_per_atom": -2.09, "energy_above_hull_meV_per_atom": 3, "cohesive_energy_eV_per_atom": 6.37, "band_gap_eV": 0.0, "states_at_fermi_level_per_eV_per_atom": 0.63, "unenhanced_sommerfeld_coefficient_mJ_per_K2_per_mol_of_atoms": 1.49, "density_g_per_cm3": 8.78, "volume_Å3_per_atom": 23.51, "magnetic_order": "ferromagnetic", "kind_of_order_is_decided_in_this_method": false, "net_moment_μB_per_formula_unit": 0.93, "formation_energy_with_spin_orbit_eV_per_atom": -2.077, "band_gap_with_spin_orbit_eV": 0.0, "states_at_fermi_level_with_spin_orbit_per_eV_per_atom": 0.67, "dimensions_of_bonding": 3, "is_polar": false, "nearest_neighbours_Å": {"Ce–S": 2.86, "Th–S": 2.86}, "neighbours": {"Ce": "6 S (2 at 2.86 and 4 at 2.87 Å) [CeS₆ octahedron]", "Th1": "6 S at 2.87 Å [ThS₆ octahedron]", "Th2": "6 S (4 at 2.86 and 2 at 2.87 Å) [ThS₆ octahedron]", "Th3": "6 S (2 at 2.86 and 4 at 2.87 Å) [ThS₆ octahedron]", "S1": "5 Th (4 at 2.86 and 1 at 2.87 Å) and 1 Ce at 2.86 Å", "S2": "5 Th (1 at 2.86 and 4 at 2.87 Å) and 1 Ce at 2.87 Å"}, "lowest_mixture_of_other_formulas": [{"formula": "ThS", "space_group": "Fm-3m", "share_of_atoms": 0.833, "formation_energy_eV_per_atom": -2.041, "structure_is_from": "the Materials Project"}, {"formula": "CeS", "space_group": "Fm-3m", "share_of_atoms": 0.167, "formation_energy_eV_per_atom": -2.349, "structure_is_from": "the Materials Project"}], "energy_above_that_mixture_meV_per_atom": 3}, "notes_on_the_results": {"notes": ["Through its 6 S, Ce shares edges with 12 Th, and corners with 6 Th. Through their 6 S, Th1 and Th3 each share edges with 2 Ce and 10 Th, and corners with 2 Ce and 4 Th (Th–S–Th 180°). Through its 6 S, Th2 shares edges with 3 Ce and 9 Th, and corners with 6 Th (Th–S–Th 180°).", "The relaxed crystal is itself among the listed phases, one from Alexandria.", "The magnetic order is undecided, since the lowest states are too close to rank with confidence.", "The magnetic order is in doubt, since the runs that ranked the orders may have filled the orbitals differently."]}, "run_times": {"relaxation_and_ground_state": ["The learned potential PET-MAD, first guess at the structure, which DFT may not use (12 atoms): 16 s on 4 vCPUs (AMD EPYC).", "Our DFT code, r²SCAN single point, 2 runs (12 atoms): 35 s (5×5×5 k-mesh, light settings) and 43 s (36 k-points, spin-polarised) on 4 vCPUs (Intel Xeon).", "Our DFT code, r²SCAN single point, 2 runs (24 atoms, spin-polarised, light settings): 3.3 min (72 k-points) and 3.9 min (90 k-points) on 16 vCPUs (Intel Xeon).", "Our DFT code, r²SCAN relaxation (12 atoms, 135 k-points, spin-polarised, 6 steps): 11 min on 16 vCPUs (Intel Xeon).", "Our DFT code, r²SCAN relaxation, 3 runs (spin-polarised): from 22 min (12 atoms, 288 k-points, 5 steps) to 27 min (24 atoms, 75 k-points, 4 steps) on 32 vCPUs (Intel Xeon), summing to 75 min.", "Our DFT code, r²SCAN single point, 13 runs (spin-polarised): from 38 s (24 atoms, 75 k-points, light settings) to 22 min (24 atoms, 144 k-points) on 16 vCPUs, summing to 83 min.", "Our DFT code, r²SCAN relaxation, with its SCF unconverged, 3 runs (spin-polarised): from 3.1 min (12 atoms, 288 k-points) to 4.5 min (24 atoms, 75 k-points) on 16 vCPUs (Intel Xeon), summing to 11 min.", "Our DFT code, r²SCAN single point with band energies (12 atoms, 288 k-points, bands at 222 k-points, spin-polarised): 23 min on 16 vCPUs (Intel Xeon).", "Our DFT code, r²SCAN single point with density of states (12 atoms, 4×4×4 k-mesh, 8×8×8 k-mesh for the density of states, spin-polarised): 3.1 min on 16 vCPUs (Intel Xeon).", "Our DFT code, r²SCAN+SOC single point with density of states (12 atoms, 4×4×4 k-mesh, 8×8×8 k-mesh for the density of states): 3.7 min on 16 vCPUs (Intel Xeon).", "Together these used 78 vCPU-hours."]}}